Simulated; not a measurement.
{"formula": "BaTe3", "space_group": "P-42_1m", "property": "point defect", "of": {"defect": "Se on Te's site", "site": ["Te", "4e", 0.2001, 0.7001, 0.4961]}, "method": {"name": "HSE06 supercell at one k-point, with the atoms held where r²SCAN+rVV10 left them after a search in PBEsol, and corrected for its size", "program": "VASP 6.6.1, with our DFT code for the band gap and the permittivities, and pydefect 0.10.1 for the correction", "known_error": "This sort of defect wasn't checked systematically, but donors' levels deeper than 0.1 eV were 0.3 eV from measured ones on average, and anion vacancies' 0.5 eV."}, "notes": ["Charges from +2 to −2 were calculated, in a supercell of 48 atoms whose images lie 11.3 Å apart. There, at one mean-value k-point, away from Γ, VASP relaxed 17 defect structures with PBEsol, and then, with r²SCAN+rVV10, the best at each charge that the defect held. A relaxation stops, often at its first step in the second functional, once it is predicted to gain under 4 meV more in the first or 8 meV in the second, and that gain is counted. One that runs out of steps may have up to 50 meV left. The size correction (after Kumagai and Oba) uses a static permittivity of 20 to 25 by axis. Of two sites it is on the one that is lowest at a charge of 0, by 0.35 eV in PBEsol. Its other charges were started only there, and on another site its levels may differ.", "An electron that might trap itself beside it wasn't sought. Only the nearest neighbours are listed, so longer bonds may be left out.", "The remaining notes are on the crystal's structure and ground state.", "Without spin–orbit coupling, a narrow gap in r²SCAN+rVV10 of a compound of Sb, Te, Hg or Tl can be too wide as well as too narrow."], "structure": {"cell": {"a": 7.967, "c": 4.415}, "sites": [["Ba", "2a", 0, 0, 0], ["Te", "2c", 0, 0.5, 0.1175], ["Te", "4e", 0.2001, 0.7001, 0.4961]], "relaxed_in": "r²SCAN+rVV10", "starting_structure": "a calculated one from the Materials Project"}, "values": {"host_band_gap_eV": 1.5, "stable_charges": [0], "transition_levels": []}, "ground_state": {"method": "r²SCAN+rVV10", "program": "our DFT code", "energy_above_hull_meV_per_atom": 0, "magnetic_order": "none"}, "notes_on_the_results": {"notes": ["VASP then ran HSE06 on three of the defect's structures and on the perfect cell, with the atoms held. Those are the states that were stable in r²SCAN or might become so, and the hybrid hasn't tested any other charge. The valence-band top is the perfect cell's highest level, moved by r²SCAN's step from its k-point to the true top, and the gap of 1.5 eV is HSE06's by our DFT code. These values leave out spin–orbit coupling, which narrows the ground state's gap by 0.10 eV.", "The defect is neutral at every Fermi level, with no level found in the gap. No positive state was found to be stable in the gap. No negative state was found to be stable in the gap (though the crossing (0/−2) lies only 0.09 eV inside the conduction band).", "Counting from the valence-band top, the study from r²SCAN+rVV10's energies, in the same gap, has no level in the gap.", "At a charge of 0, it has 1 Te at 2.61 Å, where Te had 1 Te at 2.81 Å."]}, "run_times": {"this_property": ["Our DFT code, r²SCAN single point, 2 runs (8 atoms): 7 s (45 k-points) and 15 s (160 k-points) on 4 vCPUs (AMD EPYC).", "Our DFT code, r²SCAN single point with band energies, 5 runs (8 atoms): from 9 s (45 k-points, bands at 13 k-points) to 17 s (45 k-points, bands at 41 k-points) on 4 vCPUs, summing to 69 s.", "Our DFT code, HSE06 single point with band energies (8 atoms, 54 k-points, bands at 6 k-points): 2.2 min on 16 vCPUs (AMD EPYC).", "Our DFT code, r²SCAN DFPT Γ-point phonons, permittivity and Born charges with their ground state (8 atoms, 80 k-points, further k-points of its own for the field's response): 3.0 min on 4 vCPUs (Intel Xeon 6975P-C).", "pydefect, finite-size charge corrections, 17 runs: 2 to 3 s each on 4 vCPUs (AMD EPYC), summing to 46 s.", "Its runs, timed or not, include those on the perfect crystal, and the semilocal search for the defect's structures."]}}